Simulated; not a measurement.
{"formula": "Ga7Sn6", "space_group": "R-3m", "property": "orbital make-up of the electronic states", "method": {"name": "r²SCAN, with Löwdin's projections of the states", "program": "our DFT code", "known_error": "In our tests on 61 crystals, our DFT code and VASP agreed within 0.05 eV on a centre and 1 point on a share nine times in ten, but another choice of orbitals often changes a share by 10 to 60% of itself, and typically moves a centre by 0.1 eV, or by 0.3 for an early metal's d and 0.7 for a metal's p."}, "notes": ["Our DFT code projects the states on free atoms' orbitals, made orthogonal by Löwdin's method, and our own script averages over energy, so counts and shares are approximate.", "A shell's centre is the mean energy of the middle 80% of its filled states, over all its element's atoms, and its marks are the means around their 10% and 90% points. Its count includes its share of the bonds, so a formally empty shell has one too.", "Energies are from the Fermi level, and states are counted down to −17 eV. A shell may have gaps between its marks, so its centre is a mean and needn't be a level. Weight in a distant band can pull a mark far out, and the centre too.", "Densities of states are of both spins, and are converged to about 5%, except beside narrow peaks and in dips. Those at the Fermi level are averaged over about 0.1 eV, so beside a steep edge they take in its tail.", "The rest of the states lies in shells that aren't named, such as most elements' outer s, or in no orbital, as between the atoms.", "These states are calculated without spin–orbit coupling, which would split Sn 5p.", "The remaining notes are on the crystal's structure and ground state.", "r²SCAN puts grey tin, the reference for Sn, about 0.1 eV per atom too far below white tin, the metal (against the real difference in Mehl et al., arXiv:2010.07168). So a metal's formation energy can be about 0.1 eV too high for each Sn atom, as our fit to measured intermetallics also finds, with a wide scatter. That changes its energy above the hull only where elemental Sn is a competing phase."], "caution": "The crystal's structure or ground state is in some doubt; see the notes after the results.", "structure": {"cell": {"a": 5.79, "c": 30.578}, "sites": [["Ga", "3a", 0, 0, 0], ["Ga", "18h", 0.1724, 0.8276, 0.748], ["Sn", "6c", 0, 0, 0.1717], ["Sn", "6c", 0, 0, 0.3295], ["Sn", "6c", 0, 0, 0.4478]], "relaxed_in": "r²SCAN", "starting_structure": "a calculated one from the Alexandria database"}, "values": {"filled_shells": {"Ga 4s": {"electrons_per_atom": 1.3, "centre_eV": -5.34, "lower_mark_eV": -10.0, "upper_mark_eV": -1.1}, "Ga 4p": {"electrons_per_atom": 1.8, "centre_eV": -4.53, "lower_mark_eV": -9.3, "upper_mark_eV": -0.8}, "Sn 5s": {"electrons_per_atom": 1.6, "centre_eV": -6.38, "lower_mark_eV": -10.0, "upper_mark_eV": -1.9}, "Sn 5p": {"electrons_per_atom": 2.2, "centre_eV": -3.21, "lower_mark_eV": -8.4, "upper_mark_eV": -0.6}}, "states_at_the_fermi_level_per_eV_per_atom": 0.39, "mean_states_per_eV_per_atom_in_ranges_from_the_fermi_level": {"−1.5 to 0 eV": 0.42, "−0.3 to 0 eV": 0.4, "0 to 0.3 eV": 0.48, "0 to 1.5 eV": 0.46}, "shares_at_the_fermi_level_percent": {"Sn 5p": 43, "Ga 4p": 31, "Ga 4s": 15, "Sn 5s": 9, "the rest": 3}, "states_at_the_fermi_level_per_eV_per_atom_of_its_element": {"Ga 4s": 0.11, "Ga 4p": 0.22, "Sn 5s": 0.075, "Sn 5p": 0.36}}, "ground_state": {"method": "r²SCAN", "program": "our DFT code", "energy_above_hull_meV_per_atom": 205, "magnetic_order": "none"}, "notes_on_the_results": {"notes": ["Within 1.5 eV of the Fermi level the density of states, per eV and atom and averaged over about 0.1 eV, is highest (0.51) at +0.25 eV. Within 1.5 eV of the Fermi level it is lowest (0.39) at −1.35 eV.", "The remaining notes are on the crystal's structure and ground state.", "The crystal's relaxation moved far from the starting structure."]}, "run_times": {"this_property": ["Our DFT code, r²SCAN single point with density of states (13 atoms, 7×7×7 k-mesh, 13×13×13 k-mesh for the density of states): 41 s on 16 vCPUs (AMD EPYC)."]}}